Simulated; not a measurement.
{"formula": "ZnNiO(AsO4)", "space_group": "Pnma", "property": "band gap", "method": {"name": "HSE06, without phonons or spin–orbit coupling", "program": "dft", "known_error": "In our tests on 44 magnetic insulators of 3d metals, HSE06 missed the measured gap, mostly an edge of absorption, by 0.7 eV on average, and was usually too wide."}, "notes": ["The least direct gap is taken within one spin.", "HSE06 can hold up moments and open a false gap in a compound that is really a metal, as many with one d electron or a mixed valence are.", "Coordinates of k are in the reciprocal axes of the conventional cell.", "The remaining notes are on the crystal's structure and ground state.", "r²SCAN+U can choose the wrong magnetic order, or give one to a crystal that really has none."], "values": {"band_gap_eV": 1.88, "gap_type": "indirect", "valence_top_at": "Γ", "conduction_bottom_at": "zone-boundary point k = (0, 0.5, 0.5)", "least_direct_gap_eV": 2.05, "least_direct_gap_at": "zone-boundary point k = (0, 0.5, 0.5)", "sizes_of_the_largest_moments_within_atomic_spheres_μB": {"Ni": 1, "O": 0.15}}, "structure": {"cell": {"a": 7.805, "b": 5.953, "c": 8.079}, "sites": [["Zn", "4c", 0.0081, 0.25, 0.3103], ["Ni", "4a", 0, 0, 0], ["As", "4c", 0.3446, 0.25, 0.8202], ["O", "4c", 0.0031, 0.25, 0.5406], ["O", "4c", 0.1476, 0.25, 0.9059], ["O", "4c", 0.3925, 0.25, 0.4047], ["O", "8d", 0.1413, 0.5119, 0.2042]], "relaxed_in": "r²SCAN+U (U = 2.4 eV on Ni)", "starting_structure": "a calculated one from the Alexandria database"}, "ground_state": {"method": "r²SCAN+U", "program": "dft", "energy_above_hull_meV_per_atom": 77, "band_gap_eV": 0.41, "magnetic_order": "ferromagnetic"}, "notes_on_the_results": {"notes": ["Both edges belong to the majority spin.", "The remaining notes are on the crystal's structure and ground state.", "The gap depends on the magnetic order: on the k-points of the final runs in r²SCAN+U, an order with opposed spins at +2.1 meV per Ni has a gap about 0.5 eV wider than the given order's."]}, "run_times": {"this_property": ["HSE06 single point with band energies (32 atoms, 24 k-points, bands at 4 k-points, spin-polarised): 2.0 min on 16 vCPUs (AMD EPYC)."]}}